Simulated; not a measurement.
{"formula": "Ta4GeB3", "space_group": "P6_3/mmc", "property": "relaxed structure and formation energy", "method": {"name": "r²SCAN", "program": "dft", "known_error": "On alloys and other crystals with few anions or none in our tests, it missed measured formation enthalpies by 0.05 eV per atom and volumes by 1.5% on average. Its competing phases and elements may have used any of our builds. Put on one zero, their energies agreed within 0.13 meV per atom in nine of ten, but about one magnetic run in fifty ended in another state."}, "notes": ["A learned potential took the relaxation's first steps, and DFT finished it. No distortion of lower symmetry was looked for, except any that an order of spins or orbitals brings, so the crystal may be unstable against one.", "The values with spin–orbit coupling rest on a further run, with no atom moved. All the others leave it out.", "The hull is built from a list of measured and predicted phases of these elements, in the same method. Most of those were relaxed by a learned potential and then loosely by DFT, which in a few left the potential's cell as it was.", "In our tests the cohesive energies of 22 transition metals missed by 0.4 eV per atom on average, and a compound carries its elements' errors in proportion.", "The states at the Fermi level are averaged over about 0.1 eV.", "A label such as Ta1 counts that element's sites, in the structure's order.", "The formation energy is relative to bcc Ta, diamond Ge and α-rhombohedral B.", "Our list of phases has no other structure of this formula, so none was compared."], "values": {"formation_energy_eV_per_atom": -0.641, "energy_above_hull_meV_per_atom": 110, "cohesive_energy_eV_per_atom": 7.43, "band_gap_eV": 0.0, "states_at_fermi_level_per_eV_per_atom": 0.31, "unenhanced_sommerfeld_coefficient_mJ_per_K2_per_mol_of_atoms": 0.73, "density_g_per_cm3": 12.88, "volume_Å3_per_atom": 13.36, "magnetic_order": "none", "formation_energy_with_spin_orbit_eV_per_atom": -0.646, "band_gap_with_spin_orbit_eV": 0.0, "states_at_fermi_level_with_spin_orbit_per_eV_per_atom": 0.31, "dimensions_of_bonding": 3, "is_polar": false, "nearest_neighbours_Å": {"Ta–B": 2.23, "Ta–Ge": 2.71}, "neighbours": {"Ta1": "3 B at 2.23 Å, 3 Ge at 2.71 Å and 9 Ta (3 at 3.17 and 6 at 3.26 Å)", "Ta2": "6 B (3 at 2.28 and 3 at 2.32 Å) and 12 Ta (3 at 3.17, 3 at 3.19 and 6 at 3.26 Å) [TaB₆ octahedron]", "Ge": "6 Ta at 2.71 Å [trigonal prism]", "B1": "6 Ta at 2.28 Å", "B2": "6 Ta (3 at 2.23 and 3 at 2.32 Å)"}, "shortest_distances_of_other_pairs_Å": {"Ge–Ge": 3.26}, "lowest_mixture_of_other_formulas": [{"formula": "TaB", "space_group": "Cmcm", "share_of_atoms": 0.722, "formation_energy_eV_per_atom": -0.884, "structure_is_from": "the Materials Project"}, {"formula": "Ta10Ge6B", "space_group": "P-31m", "share_of_atoms": 0.236, "formation_energy_eV_per_atom": -0.477, "structure_is_by_analogy": true}, {"formula": "Ge", "share_of_atoms": 0.042}], "energy_above_that_mixture_meV_per_atom": 110}, "structure": {"cell": {"a": 3.263, "c": 23.183}, "sites": [["Ta", "4e", 0, 0, 0.1657], ["Ta", "4f", "1/3", "2/3", 0.0556], ["Ge", "2c", "1/3", "2/3", 0.25], ["B", "2a", 0, 0, 0], ["B", "4f", "1/3", "2/3", 0.6139]], "relaxed_in": "r²SCAN", "before_relaxation": {"source": "a calculated one from the Open Quantum Materials Database", "space_group": "P6_3/mmc", "cell": {"a": 3.266, "c": 23.427}, "sites": [["Ta", "4e", 0, 0, 0.165], ["Ta", "4f", "1/3", "2/3", 0.0554], ["Ge", "2c", "1/3", "2/3", 0.25], ["B", "2a", 0, 0, 0], ["B", "4f", "1/3", "2/3", 0.6132]]}}, "notes_on_the_results": {"notes": ["No lower state came from starting with parallel spins."]}, "run_times": {"relaxation_and_ground_state": ["The learned potential PET-MAD, first guess at the structure, which DFT may not use (16 atoms): 20 s on 4 vCPUs (AMD EPYC).", "r²SCAN single point, 5 runs (16 atoms): from 13 s (49 k-points, spin-polarised) to 27 s (242 k-points, spin-polarised, light settings) on 4 vCPUs (Intel Xeon), summing to 1.8 min.", "r²SCAN relaxation (16 atoms, 242 k-points, 5 steps): 9 s on 16 vCPUs (Intel Xeon).", "r²SCAN single point with band energies (16 atoms, 288 k-points, bands at 106 k-points): 9 s on 16 vCPUs (AMD EPYC).", "r²SCAN single point with density of states (16 atoms, 162 k-points, 1,296-point k-mesh for the density of states): 8 s on 16 vCPUs (AMD EPYC).", "r²SCAN+SOC single point with density of states (16 atoms, 162 k-points, 1,296-point k-mesh for the density of states): 25 s on 16 vCPUs (AMD EPYC).", "Together these used 22 vCPU-minutes."]}}